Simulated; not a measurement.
{"formula": "Zr2CoNiIr2Al2", "space_group": "P-4m2", "property": "relaxed structure and formation energy", "method": {"name": "r²SCAN", "program": "dft", "known_error": "On magnetic metals in our tests, it missed measured formation enthalpies by 0.08 eV per atom and volumes by 2% on average. Its competing phases and elements may have used any of our builds. Put on one zero, their energies agreed within 0.13 meV per atom in nine of ten, but about one magnetic run in fifty ended in another state."}, "notes": ["A learned potential took the relaxation's first steps, and DFT finished it. No distortion of lower symmetry was looked for, except any that an order of spins or orbitals brings, so the crystal may be unstable against one.", "The hull is built from a list of measured and predicted phases of these elements, in the same method. Most of those were relaxed by a learned potential and then loosely by DFT, which in a few left the potential's cell as it was.", "In our tests the cohesive energies of 22 transition metals missed by 0.4 eV per atom on average, and a compound carries its elements' errors in proportion.", "The states at the Fermi level are averaged over about 0.1 eV.", "A label such as Ir1 counts that element's sites, in the structure's order.", "Our list of phases has no other structure of this formula, so none was compared.", "r²SCAN puts the magnetic metals Cr, Fe and Co too low in energy beside many of their compounds, so one that has been made can seem unstable, most of all where that element is among its competing phases. In our tests, the formation energies of CoSb, Co₂P, Zr₂Co, HfCo₂, FeGe, FeSi and Cr₃Si lay about 0.1 to 0.2 eV per atom above measured ones, but those of Pt's alloys with Cr or Fe (CrPt₃, FePt, FePt₃ and Fe₃Pt) lay about as far below.", "r²SCAN can give a metal moments that are too large, or that the real one lacks, and can choose the wrong order."], "values": {"formation_energy_eV_per_atom": -0.809, "energy_above_hull_meV_per_atom": 16, "cohesive_energy_eV_per_atom": 6.08, "band_gap_eV": 0.0, "states_at_fermi_level_per_eV_per_atom": 0.43, "unenhanced_sommerfeld_coefficient_mJ_per_K2_per_mol_of_atoms": 1.01, "density_g_per_cm3": 10.13, "volume_Å3_per_atom": 15.13, "magnetic_order": "antiferromagnetic", "kind_of_order_is_decided_in_this_method": true, "net_moment_μB_per_formula_unit": 0.0, "dimensions_of_bonding": 3, "is_polar": false, "nearest_neighbours_Å": {"Co–Al": 2.69, "Ir–Al": 2.69, "Zr–Ir": 2.69, "Zr–Ni": 2.69}, "neighbours": {"Zr": "2 Ni at 2.69 Å, 4 Ir (2 at 2.69 and 2 at 2.70 Å), 2 Co at 2.70 Å and 6 Al (1 at 3.10 and 5 at 3.12 Å)", "Co": "4 Al at 2.69 Å, 4 Zr at 2.70 Å and 6 Ir (2 at 3.11 and 4 at 3.12 Å)", "Ni": "4 Zr at 2.69 Å, 4 Al at 2.71 Å and 6 Ir (2 at 3.11 and 4 at 3.12 Å)", "Ir1": "4 Al at 2.69 Å, 4 Zr at 2.70 Å, 2 Ni at 3.11 Å and 4 Co at 3.12 Å", "Ir2": "4 Zr at 2.69 Å, 4 Al at 2.71 Å, 2 Co at 3.11 Å and 4 Ni at 3.12 Å", "Al": "2 Co at 2.69 Å, 4 Ir (2 at 2.69 and 2 at 2.71 Å), 2 Ni at 2.71 Å and 6 Zr (1 at 3.10 and 5 at 3.12 Å)"}, "lowest_mixture_of_other_formulas": [{"formula": "ZrCoIrAl", "space_group": "F-43m", "share_of_atoms": 0.5, "formation_energy_eV_per_atom": -0.814, "structure_is_from": "Alexandria"}, {"formula": "ZrIrAl", "space_group": "Pnma", "share_of_atoms": 0.215, "formation_energy_eV_per_atom": -1.024, "structure_is_from": "Alexandria"}, {"formula": "ZrNi3", "space_group": "P6_3/mmc", "share_of_atoms": 0.134, "formation_energy_eV_per_atom": -0.441, "structure_is_from": "the Materials Project"}, {"formula": "ZrIr5Al4", "space_group": "P4/mmm", "share_of_atoms": 0.107, "formation_energy_eV_per_atom": -1.04, "structure_is_from": "Alexandria"}, {"formula": "Zr6Ni16Al7", "space_group": "Fm-3m", "share_of_atoms": 0.044, "formation_energy_eV_per_atom": -0.616, "structure_is_from": "Alexandria"}], "energy_above_that_mixture_meV_per_atom": 16}, "structure": {"cell": {"a": 4.409, "c": 6.225}, "sites": [["Zr", "2g", 0, 0.5, 0.2511], ["Co", "1a", 0, 0, 0], ["Ni", "1c", 0.5, 0.5, 0.5], ["Ir", "1b", 0.5, 0.5, 0], ["Ir", "1d", 0, 0, 0.5], ["Al", "2g", 0, 0.5, 0.7526]], "relaxed_in": "r²SCAN", "before_relaxation": {"source": "a calculated one from the Open Quantum Materials Database", "space_group": "P-4m2", "cell": {"a": 4.427, "c": 6.264}, "sites": [["Zr", "2g", 0, 0.5, 0.25], ["Co", "1a", 0, 0, 0], ["Ni", "1c", 0.5, 0.5, 0.5], ["Ir", "1b", 0.5, 0.5, 0], ["Ir", "1d", 0, 0, 0.5], ["Al", "2g", 0, 0.5, 0.75]]}}, "notes_on_the_results": {"notes": ["The formation energy is relative to ω-Zr (lower in r²SCAN than its usual form), ferromagnetic fcc Co (lower in r²SCAN than its usual form), ferromagnetic fcc Ni, fcc Ir and fcc Al.", "Its bands and formation energy have no values with spin–orbit coupling, since the further runs for that didn't find the crystal's magnetic state again. Those runs have no gap, with the coupling or without it."]}, "run_times": {"relaxation_and_ground_state": ["The learned potential PET-OMat, first guess at the structure, which DFT may not use (8 atoms): 8 s on 4 vCPUs (Intel Xeon).", "r²SCAN single point (8 atoms, 72 k-points, spin-polarised): 2.3 min on 4 vCPUs (AMD EPYC).", "r²SCAN relaxation, 2 runs (spin-polarised, 4 steps): 11 s (8 atoms, 294 k-points) and 36 s (16 atoms, 360 k-points) on 16 vCPUs (AMD EPYC).", "r²SCAN single point, 6 runs: from 9 s (8 atoms, 256 k-points, light settings) to 38 s (16 atoms, 128 k-points, spin-polarised, light settings) on 4 vCPUs (AMD EPYC), summing to 2.7 min.", "r²SCAN single point, 4 runs (spin-polarised): from 14 s (16 atoms, 128 k-points, light settings) to 29 s (16 atoms, 360 k-points) on 16 vCPUs (AMD EPYC), summing to 77 s.", "r²SCAN single point with band energies (16 atoms, 360 k-points, bands at 100 k-points, spin-polarised): 40 s on 16 vCPUs (AMD EPYC).", "r²SCAN single point with density of states (16 atoms, 5×5×5 k-mesh, 10×10×10 k-mesh for the density of states, spin-polarised): 44 s on 16 vCPUs (AMD EPYC).", "r²SCAN+SOC single point with density of states (16 atoms, 5×5×5 k-mesh, 10×10×10 k-mesh for the density of states): 67 s on 16 vCPUs (AMD EPYC).", "Together these used 94 vCPU-minutes."]}}